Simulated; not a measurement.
{"formula": "CsAgTeF6", "space_group": "P1", "property": "spin–orbit splittings at the band edges", "method": {"name": "r²SCAN with spin–orbit coupling", "program": "dft", "known_error": "In our tests on 11 semiconductors with no atom heavier than tellurium, r²SCAN's split-off energies were typically 5% under the measured ones (in Carrier and Wei, arXiv:cond-mat/0403409), while its gaps are usually too narrow, and its spin splittings have had only one test against measurement (Sakano et al., arXiv:1205.3005)."}, "notes": ["The bands, and so the gap, were made self-consistent with spin–orbit coupling, with no atom moved.", "Coordinates of k are in the reciprocal axes of the conventional cell.", "The remaining notes are on the crystal's structure and ground state.", "r²SCAN puts Cu's and Ag's filled d levels too high, so such a compound's gap is typically 1 to 2 eV too narrow, and can close."], "caution": "The crystal's structure or ground state is in some doubt; see the notes after the results.", "structure": {"cell": {"a": 4.668, "b": 6.306, "c": 6.503, "alpha": 113.01, "beta": 91.71, "gamma": 89.64}, "sites": [["Cs", "1a", 0, 0, 0], ["Ag", "1a", 0.5862, 0.3156, 0.6798], ["Te", "1a", 0.5813, 0.6648, 0.3588], ["F", "1a", 0.4705, 0.3302, 0.2806], ["F", "1a", 0.4825, 0.6585, 0.0487], ["F", "1a", 0.4653, 1.0056, 0.7197], ["F", "1a", 0.9037, 0.51, 0.1929], ["F", "1a", 0.8054, 0.6008, 0.5979], ["F", "1a", 0.8487, 0.9233, 0.4086]], "relaxed_in": "r²SCAN", "starting_structure": "a calculated one from the Alexandria database"}, "values": {"r²SCAN_gap_without_the_coupling_eV": 3.77, "r²SCAN_gap_with_the_coupling_eV": 3.68, "valence_top_at": "near k = (−0.5, 0.17, 0.33)", "conduction_bottom_at": "near k = (0, 0, 0.46)", "valence_spin_splitting_meV": 12, "valence_spin_splitting_coefficient_α_eV_Å": "under 0.05", "conduction_spin_splitting_meV": 22, "conduction_spin_splitting_coefficient_α_eV_Å": 0.25}, "ground_state": {"method": "r²SCAN", "program": "dft", "energy_above_hull_meV_per_atom": 82, "magnetic_order": "none"}, "notes_on_the_results": {"notes": ["Without the coupling, neither edge is a threefold level that lies clear of the other bands, so no split-off energy is given.", "Spins at the valence edge: the band's two branches lie 12 meV apart. The edge lies 0.196 Å⁻¹ from the zone-boundary point k = (0.5, 0, −0.5), where time reversal makes them meet, and 5.6 meV higher than the band there. Near that point they have no splitting that is linear in k, or one with a coefficient under 0.05 eV Å. The fit gives about 0.040, which is too small to be resolved here.", "Spins at the conduction edge: the band's two branches lie 22 meV apart. The edge lies 0.044 Å⁻¹ from the zone-boundary point k = (0, 0, 0.5), where time reversal makes them meet, and 6.1 meV lower than the band there. Near that point they part by 2αk, with a linear coefficient α of 0.25 eV Å along [0 1 3], 0.13 roughly along [1 3 0], and next to nothing at right angles to both. The spins mix Rashba's pattern with Dresselhaus's. Their component along any one axis makes up at most 78% of their squared length, with each direction of k weighted by its splitting squared. Rashba's pattern makes up 37% of the spins' squared length, with the same weights.", "The remaining notes are on the crystal's structure and ground state.", "The crystal's relaxation moved far from the starting structure."]}, "run_times": {"this_property": ["r²SCAN+SOC single point with band energies (9 atoms, 60 k-points, with a search for the band edges over many further k-points): 32 s on 16 vCPUs (Intel Xeon)."]}}